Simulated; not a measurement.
{"formula": "ScIn(BO3)2", "space_group": "R-3", "property": "lattice thermal conductivity", "of": {"temperature_K": 300}, "method": {"name": "the phonons' Boltzmann equation with three-phonon, four-phonon and isotope scattering, and wave-like tunnelling between branches, on forces from r²SCAN", "program": "The DFT code, phono3py 4.13 and FourPhonon 1.3, with our own scripts for the force constants", "known_error": "In our test of r²SCAN near 300 K on 44 crystals that are bonded in three dimensions, it lay typically 13% above single crystals' measured values and 50% above polycrystals', and one in ten was off by a factor of 2."}, "notes": ["The crystal is taken as perfectly ordered, and any mixing of its elements on one kind of site, as in a solid solution, would usually lower the conductivity, and greatly if their masses differ widely.", "The conductivity is a mean over directions, for the perfect lattice as it is at 0 K, whether or not that survives to this temperature.", "The force constants were fitted to the forces in 142 randomly displaced supercells, with Born charges found by perturbation theory with r²SCAN.", "The strongest bonds set the cubic forces' share, which says little of a loosely held atom.", "The carriers' medians are weighted by the heat that each mode carries, and that of the free path needn't be the product of the other two. These medians follow whichever modes still carry the heat, so more scattering can raise them.", "Branches are counted from the lowest at each wavevector.", "The phonons' mesh has 1,089 wavevectors, and a listed mode's share of the heat is that of all its equivalent wavevectors together. The modes nearest Γ also stand for the longer waves that the mesh misses, so their shares, and those of the lowest frequencies, depend on the mesh.", "Tunnelling between branches is in the conductivity, and is left out of the shares of the heat and of the medians.", "The grains' walls are taken to scatter every phonon. The values by axis within one grain have the bulk crystal's tunnelling.", "Wavevectors q are in the reciprocal axes of the conventional cell.", "The remaining notes are on the crystal's structure and ground state.", "The gap in r²SCAN is typically 20 to 30% too narrow, by our tests."], "values": {"conductivity_W_per_m_K": 14, "conductivity_by_axis_W_per_m_K": {"a": 15, "b": 15, "c": 13}, "isotopically_pure_conductivity_W_per_m_K": 14, "conductivity_in_100_nm_grains_W_per_m_K": 8.1, "conductivity_by_axis_within_one_100_nm_grain_W_per_m_K": {"a": 9.0, "b": 9.0, "c": 6.3}, "frequency_below_which_heat_is_carried_in_100_nm_grains_cm-1": {"50%": 114, "90%": 261}, "percent_of_heat_by_the_lowest_three_branches_in_100_nm_grains": 65, "lattice_thermal_diffusivity_mm2_per_s": 5.5, "isochoric_heat_capacity_MJ_per_m3_K": 2.55, "heat_carriers": {"median_free_path_nm": 57, "median_speed_km_per_s": 3.7, "median_lifetime_ps": 13, "percent_of_heat_capacity_that_carries_half_the_heat": 0.93}, "frequency_below_which_heat_is_carried_cm-1": {"50%": 82, "90%": 224}, "percent_of_heat_by_frequency_cm-1": {"0 to 50": 25, "50 to 100": 34, "100 to 150": 20, "150 to 200": 6, "200 to 250": 9, "250 to 300": 3, "over 300": 4}, "percent_of_heat_by_branch": {"1": 27, "2": 27, "3": 25, "4": 3, "5": 3, "6": 4, "7 to 30": 10}, "modes_that_carry_the_most_heat": [{"branch": 2, "at": "q = (1/11, 0, 0)", "equivalent_wavevectors": 6, "frequency_cm-1": 34, "speed_km_per_s": 4.8, "lifetime_ps": 87, "percent_of_heat": 5.7}, {"branch": 3, "at": "q = (1/11, 0, 0)", "equivalent_wavevectors": 6, "frequency_cm-1": 63, "speed_km_per_s": 8.4, "lifetime_ps": 28, "percent_of_heat": 5.6}, {"branch": 3, "at": "q = (0, 0, 1/3)", "equivalent_wavevectors": 2, "frequency_cm-1": 48, "speed_km_per_s": 6.6, "lifetime_ps": 120, "percent_of_heat": 5.6}, {"branch": 2, "at": "q = (1/11, 0, 1/3)", "equivalent_wavevectors": 6, "frequency_cm-1": 40, "speed_km_per_s": 3.8, "lifetime_ps": 100, "percent_of_heat": 3.8}, {"branch": 1, "at": "q = (0, 1/11, 1/3)", "equivalent_wavevectors": 6, "frequency_cm-1": 42, "speed_km_per_s": 4.1, "lifetime_ps": 72, "percent_of_heat": 3.1}, {"branch": 3, "at": "q = (0, 1/11, 1/3)", "equivalent_wavevectors": 6, "frequency_cm-1": 75, "speed_km_per_s": 7.0, "lifetime_ps": 20, "percent_of_heat": 2.4}, {"branch": 1, "at": "q = (1/11, 0, 0)", "equivalent_wavevectors": 6, "frequency_cm-1": 30, "speed_km_per_s": 4.2, "lifetime_ps": 46, "percent_of_heat": 2.3}, {"branch": 1, "at": "q = (1/11, 0, 1/3)", "equivalent_wavevectors": 6, "frequency_cm-1": 38, "speed_km_per_s": 3.7, "lifetime_ps": 65, "percent_of_heat": 2.3}], "heat_capacity_weighted_anharmonic_linewidth_percent_of_frequency": 1.1, "cubic_forces_at_classical_thermal_displacements_percent_of_harmonic": 13, "four_phonon_percent_of_heat_carrying_phonons_scattering": 3, "tunnelling_percent_of_conductivity": 2}, "structure": {"cell": {"a": 4.804, "c": 15.387}, "sites": [["Sc", "3a", 0, 0, 0], ["In", "3b", 0, 0, 0.5], ["B", "6c", 0, 0, 0.2503], ["O", "18f", 0.0084, 0.2907, 0.7493]], "relaxed_in": "r²SCAN", "starting_structure": "a calculated one, made by putting other elements into a structure from the Materials Project or the Crystallography Open Database and relaxing it with the learned potential PET-OMat"}, "ground_state": {"method": "r²SCAN", "program": "dft", "energy_above_hull_meV_per_atom": 0, "magnetic_order": "none"}, "notes_on_the_results": {"notes": ["The conductivity would be 4% higher without four-phonon scattering, and 1% higher in the relaxation-time approximation.", "Our own correction for the longest sound waves, which phono3py's mesh samples poorly, gives 14% of the conductivity.", "Tunnelling isn't calculated again for the mean values without four-phonon scattering, with one isotope of each element and in grains, but is held at 0.29 W/(m K).", "By the fitted force constants, the lowest optical mode at Γ is 175 cm⁻¹, with 50% of its kinetic energy on O, 32% on In and 15% on Sc; and the lowest mode of the waves that double the cell, at q = (0, 1/2, 1), is 100 cm⁻¹, with 68% of its kinetic energy on In, 18% on Sc and 12% on O.", "A separate calculation of its harmonic spectrum, by frozen waves, found no imaginary mode at its own wavevectors."]}, "run_times": {"this_property": ["Drawing of randomly displaced supercells: 2 s on 4 vCPUs (AMD EPYC).", "r²SCAN single point, 132 runs: from 6 s (30 atoms, 9 k-points) to 24 s (50 atoms, 9 k-points) on 4 vCPUs, summing to 34 min.", "r²SCAN single point, 14 runs (50 atoms, 12 k-points): 6 to 12 s each on 16 vCPUs (AMD EPYC), summing to 2.3 min.", "r²SCAN DFPT permittivity and Born charges with their ground state (10 atoms, 100 k-points, further k-points of its own for the field's response): 7 s on 16 vCPUs (AMD EPYC).", "phono3py and FourPhonon, phonon Boltzmann transport with three-phonon scattering and randomly sampled four-phonon processes, after a fit of force constants to given forces (10 atoms, 1,089 three-phonon q-points): 3.7 min on 16 vCPUs (AMD EPYC).", "Together these used 3.9 vCPU-hours."]}}